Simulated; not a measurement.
{"formula": "TaMoC", "space_group": "C2/m", "property": "relaxed structure and formation energy", "method": {"name": "r²SCAN", "program": "dft", "known_error": "On alloys and other crystals with few anions or none in our tests, it missed measured formation enthalpies by 0.05 eV per atom and volumes by 1.5% on average. Its competing phases and elements may have used any of our builds. Put on one zero, their energies agreed within 0.13 meV per atom in nine of ten, but about one magnetic run in fifty ended in another state."}, "notes": ["A learned potential took the relaxation's first steps, and DFT finished it. No distortion of lower symmetry was looked for, except any that an order of spins or orbitals brings, so the crystal may be unstable against one.", "The values with spin–orbit coupling rest on a further run, with no atom moved. All the others leave it out.", "The hull is built from a list of measured and predicted phases of these elements, in the same method. Most of those were relaxed by a learned potential and then loosely by DFT, which in a few left the potential's cell as it was.", "In our tests the cohesive energies of 22 transition metals missed by 0.4 eV per atom on average, and a compound carries its elements' errors in proportion.", "The states at the Fermi level are averaged over about 0.1 eV.", "The formation energy is relative to bcc Ta, bcc Mo and graphite."], "values": {"formation_energy_eV_per_atom": -0.414, "energy_above_hull_meV_per_atom": 54, "cohesive_energy_eV_per_atom": 7.48, "band_gap_eV": 0.0, "states_at_fermi_level_per_eV_per_atom": 0.37, "unenhanced_sommerfeld_coefficient_mJ_per_K2_per_mol_of_atoms": 0.86, "density_g_per_cm3": 12.16, "volume_Å3_per_atom": 13.15, "magnetic_order": "none", "formation_energy_with_spin_orbit_eV_per_atom": -0.416, "band_gap_with_spin_orbit_eV": 0.0, "states_at_fermi_level_with_spin_orbit_per_eV_per_atom": 0.37, "dimensions_of_bonding": 3, "is_polar": false, "nearest_neighbours_Å": {"Mo–C": 2.12, "Ta–C": 2.14}, "neighbours": {"Ta": "3 C (1 at 2.14 and 2 at 2.17 Å), 7 Mo at 2.95 to 3.12 Å and 5 Ta (1 at 2.98, 2 at 3.06 and 2 at 3.08 Å)", "Mo": "3 C (1 at 2.12 and 2 at 2.13 Å), 5 Mo (2 at 2.87, 2 at 3.08 and 1 at 3.14 Å) and 7 Ta at 2.95 to 3.12 Å", "C": "3 Mo (1 at 2.12 and 2 at 2.13 Å) and 3 Ta (1 at 2.14 and 2 at 2.17 Å) [CMo₃Ta₃ octahedron, angles 85 to 93°]"}, "lowest_mixture_of_other_formulas": [{"formula": "Ta4MoC4", "space_group": "I4/m", "share_of_atoms": 0.75, "formation_energy_eV_per_atom": -0.624, "structure_is_from": "Alexandria"}, {"formula": "Mo", "share_of_atoms": 0.25}], "energy_above_that_mixture_meV_per_atom": 54}, "structure": {"cell": {"a": 10.866, "b": 3.084, "c": 5.364, "beta": 118.59}, "sites": [["Ta", "4i", 0.1188, 0, 0.2951], ["Mo", "4i", 0.3681, 0, 0.1965], ["C", "4i", 0.2516, 0, 0.7461]], "relaxed_in": "r²SCAN", "before_relaxation": {"source": "a calculated one from the Alexandria database", "space_group": "C2/m", "cell": {"a": 10.915, "b": 3.099, "c": 5.387, "beta": 118.53}, "sites": [["Ta", "4i", 0.1192, 0, 0.295], ["Mo", "4i", 0.3685, 0, 0.1973], ["C", "4i", 0.2515, 0, 0.7465]]}}, "notes_on_the_results": {"notes": ["Through its 3 C, Ta shares edges with 2 Ta and 1 Mo, and corners with 2 Ta (Ta–C–Ta 91°) and 7 Mo. Through its 3 C, Mo shares edges with 1 Ta and 2 Mo, and corners with 7 Ta and 2 Mo (Mo–C–Mo 93°).", "Another structure of this formula, one built by analogy with a form of TaMoN, in space group P4/nmm, lies 50 meV per atom below the crystal. That structure has a formation energy of −0.465 eV per atom and 12.9 Å³ per atom, and is listed with 6 atoms in its primitive cell. On its own mesh of k-points, that structure's gap is zero in r²SCAN.", "No lower state came from starting with parallel spins."]}, "run_times": {"relaxation_and_ground_state": ["The learned potential PET-MAD, first guess at the structure, which DFT may not use (6 atoms): 17 s on 4 vCPUs (Intel Xeon).", "r²SCAN single point, 4 runs (6 atoms): from 5 s (432 k-points, light settings) to 15 s (432 k-points, spin-polarised, light settings) on 4 vCPUs, summing to 43 s.", "r²SCAN single point (6 atoms, 1,152 k-points): 3 s on one H100 GPU.", "r²SCAN relaxation (6 atoms, 480 k-points, 6 steps): 6 s on 16 vCPUs (AMD EPYC).", "r²SCAN single point with band energies (6 atoms, 540 k-points, bands at 686 k-points): 18 s on 4 vCPUs (Intel Xeon 6975P-C).", "r²SCAN single point with density of states (6 atoms, 240 k-points, 1,920-point k-mesh for the density of states): 25 s on 4 vCPUs (Intel Xeon Platinum 8488C).", "r²SCAN+SOC single point with density of states (6 atoms, 240 k-points, 1,920-point k-mesh for the density of states): 3 s on one H100 GPU.", "Together these used 8.5 vCPU-minutes and 6 s of an H100."]}}